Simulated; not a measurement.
{"formula": "Mn2Cu4InSn", "space_group": "R-3m", "property": "relaxed structure and formation energy", "method": {"name": "r²SCAN", "program": "dft", "known_error": "On magnetic metals in our tests, it missed measured formation enthalpies by 0.08 eV per atom and volumes by 2% on average. Its competing phases and elements may have used any of our builds. Put on one zero, their energies agreed within 0.13 meV per atom in nine of ten, but about one magnetic run in fifty ended in another state."}, "notes": ["A learned potential took the relaxation's first steps, and DFT finished it. No distortion of lower symmetry was looked for, except any that an order of spins or orbitals brings, so the crystal may be unstable against one.", "The values with spin–orbit coupling rest on a further run, with no atom moved and the spins started along c. All the others leave it out.", "The hull is built from a list of measured and predicted phases of these elements, in the same method. Most of those were relaxed by a learned potential and then loosely by DFT, which in a few left the potential's cell as it was.", "In our tests the cohesive energies of 22 transition metals missed by 0.4 eV per atom on average, and a compound carries its elements' errors in proportion.", "The states at the Fermi level are averaged over about 0.1 eV.", "A label such as Cu1 counts that element's sites, in the structure's order.", "Our list of phases has no other structure of this formula, so none was compared.", "The relaxed crystal is itself among the listed phases, one from the Materials Project.", "r²SCAN puts grey tin, the reference for Sn, about 0.1 eV per atom too far below white tin, the metal (against the real difference in Mehl et al., arXiv:2010.07168). So a metal's formation energy can be about 0.1 eV too high for each Sn atom, as our fit to measured intermetallics also finds, with a wide scatter. That changes its energy above the hull only where elemental Sn is a competing phase.", "r²SCAN can give a metal moments that are too large, or that the real one lacks, and can choose the wrong order."], "values": {"formation_energy_eV_per_atom": -0.033, "energy_above_hull_meV_per_atom": 43, "cohesive_energy_eV_per_atom": 3.49, "band_gap_eV": 0.0, "states_at_fermi_level_per_eV_per_atom": 0.25, "unenhanced_sommerfeld_coefficient_mJ_per_K2_per_mol_of_atoms": 0.6, "density_g_per_cm3": 8.4, "volume_Å3_per_atom": 14.77, "magnetic_order": "ferromagnetic", "kind_of_order_is_decided_in_this_method": true, "net_moment_μB_per_formula_unit": 8.1, "formation_energy_with_spin_orbit_eV_per_atom": -0.033, "band_gap_with_spin_orbit_eV": 0.0, "states_at_fermi_level_with_spin_orbit_per_eV_per_atom": 0.25, "dimensions_of_bonding": 3, "is_polar": false, "nearest_neighbours_Å": {"Mn–Cu": 2.66, "Cu–In": 2.67, "Cu–Sn": 2.68}, "neighbours": {"Mn": "8 Cu at 2.66 to 2.70 Å, 3 In at 3.08 Å and 3 Sn at 3.10 Å", "Cu1": "1 In at 2.67 Å, 3 Sn at 2.68 Å, 4 Mn (3 at 2.68 and 1 at 2.70 Å) and 6 Cu (3 at 3.09 and 3 at 3.10 Å)", "Cu2": "4 Mn (1 at 2.66 and 3 at 2.67 Å), 3 In at 2.68 Å, 1 Sn at 2.68 Å and 6 Cu at 3.09 Å", "In": "8 Cu (2 at 2.67 and 6 at 2.68 Å) and 6 Mn at 3.08 Å", "Sn": "8 Cu at 2.68 Å and 6 Mn at 3.10 Å"}, "lowest_mixture_of_other_formulas": [{"formula": "MnCu4In", "space_group": "P6_3mc", "share_of_atoms": 0.5, "formation_energy_eV_per_atom": -0.062, "structure_is_from": "the Materials Project"}, {"formula": "MnCuSn", "space_group": "F-43m", "share_of_atoms": 0.375, "formation_energy_eV_per_atom": -0.088, "structure_is_from": "our own calculations"}, {"formula": "CuIn2", "space_group": "Fm-3m", "share_of_atoms": 0.062, "formation_energy_eV_per_atom": -0.078, "structure_is_by_analogy": true}, {"formula": "Mn2Cu", "space_group": "I4/mmm", "share_of_atoms": 0.062, "formation_energy_eV_per_atom": -0.118, "structure_is_from": "our own calculations"}], "energy_above_that_mixture_meV_per_atom": 43}, "structure": {"cell": {"a": 4.37, "c": 21.43}, "sites": [["Mn", "6c", 0, 0, 0.2509], ["Cu", "6c", 0, 0, 0.1248], ["Cu", "6c", 0, 0, 0.3749], ["In", "3a", 0, 0, 0], ["Sn", "3b", 0, 0, 0.5]], "relaxed_in": "r²SCAN", "before_relaxation": {"source": "a calculated one from the Alexandria database", "space_group": "R-3m", "cell": {"a": 4.396, "c": 21.56}, "sites": [["Mn", "6c", 0, 0, 0.2509], ["Cu", "6c", 0, 0, 0.125], ["Cu", "6c", 0, 0, 0.375], ["In", "3a", 0, 0, 0], ["Sn", "3b", 0, 0, 0.5]]}}, "notes_on_the_results": {"notes": ["The formation energy is relative to antiferromagnetic δ-Mn (lower in r²SCAN than its usual form), fcc Cu, tetragonal In and grey Sn."]}, "run_times": {"relaxation_and_ground_state": ["The learned potential PET-OMat, first guess at the structure, which DFT may not use (8 atoms): 9 s on 4 vCPUs (AMD EPYC).", "r²SCAN single point, 3 runs (8 atoms, spin-polarised): from 11 s (108 k-points) to 23 s (392 k-points, light settings) on 4 vCPUs (AMD EPYC), summing to 52 s.", "r²SCAN single point, 8 runs (spin-polarised): from 8 s (16 atoms, 196 k-points, light settings) to 34 s (16 atoms, 384 k-points) on 16 vCPUs, summing to 2.3 min.", "r²SCAN relaxation, 4 runs (spin-polarised): from 12 s (8 atoms, 392 k-points, 5 steps) to 39 s (16 atoms, 384 k-points, 4 steps) on 16 vCPUs (AMD EPYC), summing to 94 s.", "r²SCAN single point with band energies (8 atoms, 864 k-points, bands at 180 k-points, spin-polarised): 20 s on 16 vCPUs (AMD EPYC).", "r²SCAN single point with density of states (8 atoms, 196 k-points, 1,568-point k-mesh for the density of states, spin-polarised): 13 s on 16 vCPUs (AMD EPYC).", "r²SCAN+SOC single point with density of states (8 atoms, 196 k-points, 1,568-point k-mesh for the density of states): 30 s on 16 vCPUs (AMD EPYC).", "Together these used 83 vCPU-minutes."]}}